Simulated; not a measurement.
{"formula": "Cs2Pd3US6", "space_group": "Fmmm", "property": "lattice thermal conductivity", "of": {"temperature_K": 300}, "method": {"name": "harmonic phonons by finite displacements in r²SCAN+rVV10", "program": "The DFT code for the forces and phonopy 4.13 for the interpolation, with our own scripts for the force constants and sums"}, "notes": ["r²SCAN can invent an imaginary mode in a magnetic metal: in our test it gave a stable ferromagnet (hcp Co) a large one, in two programs.", "The k-points can move a metal's low modes far: in our tests a denser mesh raised one by half in one metal, and made a large imaginary one real in another.", "Wavevectors q are in the reciprocal axes of the conventional cell.", "The vibrations are calculated without spin–orbit coupling, which can shift them with such heavy atoms.", "The remaining notes are on the crystal's structure and ground state.", "A partly filled 5f shell has several states in r²SCAN, and a calculation can end in one that is up to 0.1 eV per atom above the lowest, with another gap and another ranking of the magnetic orders.", "The ground state's moments on uranium are the spins alone, without the orbital moments that spin–orbit coupling brings. The real moments on uranium, and their order, may be quite different, or they may vanish.", "r²SCAN puts the filled 5f levels of uranium too high and the empty ones too low, so the real gap may be much wider than r²SCAN's.", "The ground state's two gaps alone don't show whether spin–orbit coupling has inverted the bands.", "r²SCAN+rVV10 can choose the wrong magnetic order, or give one to a crystal that really has none."], "caution": "Some of these results are doubtful; see the notes after them.", "values": {"conductivity_W_per_m_K": null}, "structure": {"cell": {"a": 9.768, "b": 15.107, "c": 16.97}, "sites": [["Cs", "8f", 0.25, 0.25, 0.25], ["Cs", "8h", 0, 0.2037, 0], ["Pd", "8g", 0.3249, 0, 0], ["Pd", "16n", 0.162, 0, 0.1581], ["U", "8i", 0, 0, 0.3326], ["S", "16m", 0, 0.1051, 0.2006], ["S", "32p", 0.1914, 0.1068, 0.3997]], "relaxed_in": "r²SCAN+rVV10", "starting_structure": "a measured one from the Crystallography Open Database"}, "ground_state": {"method": "r²SCAN+rVV10", "program": "dft", "energy_above_hull_meV_per_atom": 0, "magnetic_order": "ferromagnetic", "kind_of_order_is_decided_in_this_method": false}, "notes_on_the_results": {"notes": ["No conductivity was calculated, since the Boltzmann equation needs every phonon to be real.", "Harmonic force constants are symmetric, but those from this crystal's frozen waves depart from that by up to 0.77 eV/Å², where under 0.01 is usual. So the waves' forces are unsound, perhaps because the electrons didn't keep one state as the atoms moved, and they don't show whether the crystal would distort. None of the spectrum's numbers counts as a value.", "With so small a gap the electrons are smeared by 0.15 eV, as a metal's are, which can put some of them across it.", "There are imaginary modes at 3 of the 5 wavevectors that were calculated. The lowest calculated mode is 246i cm⁻¹ at q = (1/2, 1/2, 1/2). It has 55% of its kinetic energy on S, 23% on U and 20% on Pd. S moves furthest.", "The remaining notes are on the crystal's structure and ground state.", "The magnetic order is undecided, since the lowest states are too close to rank with confidence.", "The gap depends on the order: in r²SCAN+rVV10 and on the same k-points, another state, with opposed spins and no net moment, has a gap that is 0.21 eV wider."], "on_the_method": {"known_error": "This calculation's forces are unsound, so the errors that the method had in our tests don't apply to it."}}, "run_times": {"this_property": ["r²SCAN+rVV10 single point, 89 runs (spin-polarised): from 4.2 min (24 atoms, 128 k-points) to 3.8 h (48 atoms, 64 k-points) on 16 vCPUs (AMD EPYC), summing to 115 h.", "r²SCAN+rVV10 single point, 3 runs (48 atoms, 64 k-points, spin-polarised): 1.8 to 2.0 h each on 32 vCPUs (Intel Xeon), summing to 5.7 h.", "r²SCAN+rVV10 single point, with its SCF unconverged, 21 runs (48 atoms, 64 k-points, spin-polarised): 1.7 to 4.3 h each on 16 vCPUs (AMD EPYC), summing to 48 h.", "phonopy, phonon spectrum and thermal properties from given force constants (24 atoms): 4 s on 4 vCPUs (AMD EPYC).", "phonopy, phonon density of states from given force constants (24 atoms): 3 s on 4 vCPUs (AMD EPYC).", "Together these used 2803 vCPU-hours."]}}